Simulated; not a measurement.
{"formula": "Ce3ScO4Br4", "space_group": "Amm2", "property": "altermagnetism and spin splitting", "method": {"name": "r²SCAN+rVV10", "program": "dft", "known_error": "Its classing of a given order agreed with a second analysis for all 137 antiferromagnets in our tests, so it is as sure as the calculated order and structure."}, "notes": ["These values belong to the calculated collinear order, which may well not be the real one, and another order would have others.", "The remaining notes are on the crystal's structure and ground state.", "r²SCAN leaves the 4f electron of trivalent Ce at the Fermi level, which can make an insulator a metal. A partly filled 4f shell has several states in r²SCAN, and a calculation can end in one that is up to 0.1 eV per atom above the lowest.", "Beside the open 4f shell of trivalent Ce, Eu or Yb, the gap in r²SCAN+rVV10 usually opens at the 4f levels, and was 4 to 8 times too narrow in our tests on five oxides.", "r²SCAN+rVV10 can choose the wrong magnetic order, or give one to a crystal that really has none."], "caution": "The crystal's structure or ground state is in some doubt; see the notes after the results.", "values": {"is_altermagnet": false, "largest_spin_moment_within_a_sphere_μB": 0.94}, "structure": {"cell": {"a": 3.95, "b": 7.918, "c": 15.575}, "sites": [["Ce", "2a", 0, 0, 0], ["Ce", "4e", 0.5, 0.2493, 0.1623], ["Sc", "2a", 0, 0, 0.5289], ["O", "2b", 0.5, 0, 0.0814], ["O", "2b", 0.5, 0, 0.5828], ["O", "4d", 0, 0.2364, 0.5819], ["Br", "2a", 0, 0, 0.2563], ["Br", "2a", 0, 0, 0.7644], ["Br", "4e", 0.5, 0.2348, 0.4109]], "relaxed_in": "r²SCAN+rVV10", "starting_structure": "a calculated one, made by putting other elements into a structure from the Materials Project or the Crystallography Open Database and relaxing it with the learned potential PET-OMat"}, "ground_state": {"method": "r²SCAN+rVV10", "program": "dft", "energy_above_hull_meV_per_atom": 47, "magnetic_order": "antiferromagnetic", "kind_of_order_is_decided_in_this_method": false}, "notes_on_the_results": {"notes": ["In the calculated order, spins are opposed in half of the Ce1–Ce2 pairs at 3.77 Å and in all of the Ce2–Ce2 pairs at 3.95 Å. An element's sites are numbered as they come in the structure. The real crystal's pattern can be another.", "It isn't an altermagnet, since a translation takes one spin's atoms to the other's, which makes the two spins' bands the same at every k-point. None of the orders that were searched is one.", "The remaining notes are on the crystal's structure and ground state.", "The crystal's relaxation moved far from the starting structure.", "The crystal's strongest bonds, judged by their lengths, formed layers before its relaxation, and now form a three-dimensional network.", "The magnetic order is undecided, since the states that were compared may fill their orbitals differently."]}}